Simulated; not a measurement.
{"formula": "Ca2InGaN2", "space_group": "P4mm", "property": "relaxed structure and formation energy", "method": {"name": "r²SCAN", "program": "dft", "known_error": "On compounds other than oxides and halides in our tests, it missed measured formation enthalpies by 0.06 eV per atom and volumes by 1.6% on average. Its competing phases and elements may have used one too. Put on one zero, their energies agreed within 0.13 meV per atom in nine of ten, but about one magnetic run in fifty ended in another state."}, "notes": ["A learned potential took the relaxation's first steps, and DFT finished it. No distortion of lower symmetry was looked for, except any that an order of spins or orbitals brings, so the crystal may be unstable against one.", "The hull is built from a list of measured and predicted phases of these elements, in the same method. Most of those were relaxed by a learned potential and then loosely by DFT, which in a few left the potential's cell as it was.", "The states at the Fermi level are averaged over about 0.1 eV.", "A label such as Ca1 counts that element's sites, in the structure's order.", "The formation energy is relative to fcc Ca, tetragonal In, α-Ga and N₂ molecules.", "Our list of phases has no other structure of this formula, so none was compared."], "values": {"formation_energy_eV_per_atom": -0.778, "energy_above_hull_meV_per_atom": 70, "cohesive_energy_eV_per_atom": 3.94, "band_gap_eV": 0.0, "states_at_fermi_level_per_eV_per_atom": 0.13, "unenhanced_sommerfeld_coefficient_mJ_per_K2_per_mol_of_atoms": 0.3, "density_g_per_cm3": 4.76, "volume_Å3_per_atom": 17.03, "magnetic_order": "none", "dimensions_of_bonding": 3, "is_polar": true, "nearest_neighbours_Å": {"Ga–N": 1.84, "In–N": 2.08, "Ca–N": 2.36}, "neighbours": {"Ca1": "5 N (1 at 2.36 and 4 at 2.56 Å), 4 Ga at 3.26 Å, 4 Ca at 3.37 Å and 1 In at 3.40 Å", "Ca2": "5 N (1 at 2.40 and 4 at 2.56 Å), 4 Ca at 3.37 Å and 4 In at 3.39 Å", "In": "1 N at 2.08 Å, 4 Ga at 2.90 Å and 5 Ca (4 at 3.39 and 1 at 3.40 Å)", "Ga": "1 N at 1.84 Å, 4 In at 2.90 Å and 4 Ca at 3.26 Å", "N1": "1 In at 2.08 Å and 5 Ca (1 at 2.36 and 4 at 2.56 Å) [NInCa₅ octahedron, angles 86 to 94°]", "N2": "1 Ga at 1.84 Å and 5 Ca (1 at 2.40 and 4 at 2.56 Å) [NGaCa₅ octahedron, angles 86 to 94°]"}, "shortest_distances_of_other_pairs_Å": {"In–In": 3.61, "Ga–Ga": 3.61}, "lowest_mixture_of_other_formulas": [{"formula": "Ca3Ga2N4", "space_group": "C2/c", "share_of_atoms": 0.75, "formation_energy_eV_per_atom": -0.932, "structure_is_from": "the Materials Project"}, {"formula": "CaIn2", "space_group": "P6_3/mmc", "share_of_atoms": 0.25, "formation_energy_eV_per_atom": -0.594, "structure_is_from": "the Materials Project"}], "energy_above_that_mixture_meV_per_atom": 70}, "structure": {"cell": {"a": 3.61, "c": 7.839}, "sites": [["Ca", "1a", 0, 0, 0], ["Ca", "1b", 0.5, 0.5, 0.2813], ["In", "1a", 0, 0, 0.5663], ["Ga", "1b", 0.5, 0.5, 0.7409], ["N", "1a", 0, 0, 0.3013], ["N", "1b", 0.5, 0.5, 0.9751]], "relaxed_in": "r²SCAN", "before_relaxation": {"source": "a calculated one from the Open Quantum Materials Database", "space_group": "P4mm", "cell": {"a": 3.61, "c": 7.881}, "sites": [["Ca", "1a", 0, 0, 0], ["Ca", "1b", 0.5, 0.5, 0.2803], ["In", "1a", 0, 0, 0.5652], ["Ga", "1b", 0.5, 0.5, 0.7422], ["N", "1a", 0, 0, 0.2995], ["N", "1b", 0.5, 0.5, 0.9769]]}}, "notes_on_the_results": {"notes": ["Through its 5 N, each Ca shares edges with 8 Ca, and corners with 4 Ca (Ca–N–Ca 171 to 173°). That count leaves out In and Ga.", "No moments survive from a start with parallel spins."]}, "run_times": {"relaxation_and_ground_state": ["The learned potential PET-MAD, first guess at the structure, which DFT may not use (6 atoms): 11 s on 4 vCPUs (Intel Xeon).", "r²SCAN single point, 4 runs (6 atoms): from 9 s (294 k-points, light settings) to 21 s (968 k-points) on 4 vCPUs (AMD EPYC), summing to 62 s.", "r²SCAN relaxation (6 atoms, 384 k-points, 5 steps): 20 s on 4 vCPUs (AMD EPYC).", "r²SCAN single point with band energies (6 atoms, 432 k-points, bands at 205 k-points): 27 s on 4 vCPUs (AMD EPYC).", "Together these used 8.0 vCPU-minutes."]}}